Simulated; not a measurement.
{"formula": "EuSe", "space_group": "Fm-3m", "property": "a lanthanide's 4f levels, the gap with them, and whether a valence holds", "method": {"name": "r²SCAN+U on the 4f shell, starting from the crystal as relaxed in r²SCAN+rVV10", "program": "our DFT code", "settings": {"U": 5, "valence": 2}, "run_in": "r²SCAN+U, with Eu²⁺ and U = 5 eV", "in_general": "The crystal is recalculated, unmoved, with U on the 4f electrons, their spins usually parallel, without spin–orbit coupling or multiplets. Gaps are mostly too narrow: at U = 5 eV, EuO gets 0.3 eV in its measured cell, against 0.9 measured (Steeneken, arXiv:1203.6771), and less if relaxed without U. Trivalent ions' 4f levels lie 1.5 to 2.5 eV too low against anions' states, which widens Ce³⁺'s gaps. Our DFT code or VASP gives the states and their weights on the 4f shell, and our own scripts steer the shell to its valence and read the levels from those weights.", "caveats": ["The ground state's runs didn't search the filling of the open d or f shell, so a state of lower energy, perhaps with a gap, may have been missed.", "The U of 5 eV was chosen here among published values, partly by the measured gaps of the lanthanides' sesquioxides, which may have included this crystal.", "With a divalent lanthanide this gap also depends on the program, since VASP's gaps at the same U were 0.3 to 0.7 eV narrower in tests."]}, "notes": ["4f levels: our DFT code calculated the crystal again in r²SCAN+U, with U − J = 5 eV on Eu's 4f electrons, which are in the valence, without spin–orbit coupling and without moving an atom. It started Eu as Eu²⁺, 4f⁷, with all 4f spins parallel."], "structure": {"cell": {"a": 6.078}, "sites": [["Eu", "4a", 0, 0, 0], ["Se", "4b", 0.5, 0.5, 0.5]], "relaxed_in": "r²SCAN+rVV10", "starting_structure": "a measured one from the Crystallography Open Database"}, "values": {"band_gap_with_the_4f_electrons_by_r²SCAN+U_in_eV": 0.66, "position_of_the_highest_filled_4f_level_by_r²SCAN+U_in_eV": 0.4, "position_of_the_lowest_empty_4f_level_by_r²SCAN+U_in_eV": 10.7, "whether_the_4f_shell_keeps_its_valence_in_r²SCAN+U": true}, "notes_on_the_results": {"notes": ["The shell keeps that count.", "The highest filled 4f level is centred 0.4 eV above the top of the filled states that are less than half 4f, and the lowest empty one 10.7 eV above that top. The top of the valence band mixes 4f with other states, so the level from which these heights are measured can jump by over 1 eV between like crystals, whose heights shouldn't be compared.", "Band gap with the 4f electrons: 0.66 eV, from states that are 51% 4f to states that are 0% 4f. Between the states that are less than half 4f, it is about 1.9 eV.", "The spin moment on Eu is 6.90 μB, and the net spin moment 7.00 μB per formula unit."]}, "run_times": {"this_calculation": ["Our DFT code, r²SCAN+U ground state and band edges (2 atoms, 7×7×7 k-mesh, spin-polarised): 19 s on 16 vCPUs (Intel Xeon)."]}}